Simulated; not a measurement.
{"material": "amorphous SiO₂/largely crystalline HfO₂ with an oxide layer of 75% Al and 25% Eu", "family": "dipole layers between amorphous silica and largely crystalline hafnia", "design": {"dopant": "Eu", "codopant": "Al", "share": 75}, "added_cations_1e14_per_cm2": {"Al": 5.44, "Eu": 1.81}, "method": "Learned potentials made this structure. NEP89 quenched the two films, and PET-MAD relaxed them, and then, with every mass set to 25 u, melted the middle of the stack at 5000 K, held it at 3200 K for 4.5 ps, cooled it to 1400 K in 9 ps and then to 100 K, and relaxed it. r²SCAN in VASP at 420 eV (PAW, Γ point, dipole correction) then relaxed it for up to 12 steps, towards 0.12 eV/Å. Atoms tagged 0 stayed where the potentials put them, and those tagged 2 moved as one body. A threshold shift is the vacuum step of a blank, which is the same stack with a layer of HfO₂, less this stack's. The learned potential is poor for open 4f shells, so it melted Y in place of Eu, and only the DFT relaxation tells the two apart. There Eu is trivalent, with its 4f electrons held in the core, so their levels are left out of the gap. Our DFT code has no PAW file of Eu, Gd or Yb with 4f in the core, so VASP calculated these cells. The undoped ones are our DFT code's.", "check_against_measurements": "This method missed its check: for six elements, differences between mean shifts were 0.32 V off, where 0.25 was allowed and predicting no change gives 0.44. That supports a large change's direction, and not its size. The other quantities are unchecked. Measured with Al alone, in other stacks: +40 mV for each 10¹⁴/cm² (Suarez-Segovia et al., IEEE Electron Device Letters), and +0.12 V for 0.56 nm of its oxide (Zheng et al., IEEE Transactions on Electron Devices, 2022). No measured shift was compared for Eu.", "limits": "There is no silicon channel, gate metal or fixed charge, and the layer was put at the interface by hand. The potentials have no explicit long-range electrostatics. PET-MAD's energies favour large dipoles more than r²SCAN's do, so it probably exaggerates differences between layers. The slab's free faces can set its gap. The melt's height is fixed by an assumed volume for each oxide, which the added thickness mostly repeats.", "note": "This is one small glass. Its step scatters from glass to glass by 0.6 to 1.2 V, depending on the layer, so only the mean of many is a prediction. A state's shares are of its weight inside VASP's PAW spheres, and another division would give other shares.", "zero_of_the_shifts": "The blank only adds HfO₂ to HfO₂, which should shift nothing, yet its vacuum step lies 0.26 ± 0.05 V from that of the stack with no layer, for an unknown cause. So the zero of these shifts is unsure by about that much, and those from the blank were mostly more negative than the measured ones.", "threshold_shift_of_all_cells_V": {"mean": 0.061, "standard_error": 0.088, "cells": 125, "mean_from_the_stack_with_no_layer": 0.329}, "r2SCAN": {"vacuum_step_hafnia_less_silica_eV": -1.488, "slab_gap_eV": 3.48, "highest_filled_state_shares": {"Si": 0.0, "O": 0.98, "Hf": 0.01, "Al": 0.01, "Eu": 0.0}, "lowest_empty_state_shares": {"Si": 0.0, "O": 0.15, "Hf": 0.85, "Al": 0.0, "Eu": 0.0}, "threshold_shift_V": -0.429, "largest_force_left_eV_per_angstrom": 0.637, "dopants": {"Al": {"effective_coordination_number": 4.02, "oxygen_bond_angstrom": 1.78, "share_of_its_oxygens_on_Si": 0.25, "share_of_its_oxygens_on_Hf": 0.65}, "Eu": {"effective_coordination_number": 5.44, "oxygen_bond_angstrom": 2.304, "share_of_its_oxygens_on_Si": 0.31, "share_of_its_oxygens_on_Hf": 0.69}}, "Si_O_Si_bridges": 44, "oxygens_on_one_Si": 8, "O_O_bonds": 0}, "structure_from_the_learned_potentials": {"cell_angstrom": [10.5, 10.5, 29.0], "elements": "Si Si O O Si O Si O O O O O Si O O O Si O O O O Si O O Si O O O O O Si O O O O O O Si O O Si O O O Si O O O O O O Si O Si O O O Si O Si Si O Si Si Si Si Si O Si O Si O O O O Hf O Hf O O Hf O O Hf Hf Hf O Hf Hf O Hf O O O O O O O O Hf Hf O O O Hf Hf O Hf O O O O O Hf O O Hf Hf O O O Hf O O O O O Hf O O O Hf Hf O O O O Hf Hf Hf O O O O O O O Al O Al O O Al O Al Eu O Al O O O O Al Eu", "tags": "11101100101010010100111100111001100011101110011100100000011110100000011022212222111112112111122221212221221222112112221111211121112221221121212111111111111111111111", "positions_angstrom": [[0.153, 8.528, 11.039], [0.886, 4.158, 11.644], [1.592, 8.971, 10.277], [8.092, 8.083, 7.954], [0.205, 2.804, 9.246], [7.827, 8.418, 13.623], [3.524, 4.917, 7.979], [3.116, 3.634, 7.035], [2.905, 0.651, 10.914], [4.098, 6.416, 5.487], [1.946, 5.379, 11.724], [0.769, 2.7, 6.058], [2.33, 1.434, 12.21], [2.774, 8.664, 6.457], [2.64, 6.227, 7.62], [7.566, 1.304, 9.972], [5.498, 5.743, 6.12], [0.263, 4.156, 10.127], [1.29, 6.825, 5.532], [4.812, 10.078, 6.051], [4.334, 9.057, 10.622], [3.329, 5.118, 10.95], [0.217, 7.852, 12.477], [5.273, 2.21, 9.647], [6.309, 0.128, 6.246], [5.06, 5.32, 7.626], [5.499, 7.558, 12.48], [3.897, 6.567, 10.689], [3.235, 4.449, 9.478], [6.863, 2.955, 7.689], [2.055, 2.389, 7.014], [4.321, 4.028, 11.698], [2.68, 9.156, 15.876], [10.346, 6.828, 7.873], [1.585, 2.335, 8.572], [8.13, 5.674, 8.967], [0.871, 0.799, 12.626], [7.339, 1.228, 11.578], [6.492, 2.611, 11.98], [6.619, 6.899, 6.063], [10.107, 0.845, 11.624], [10.34, 1.607, 10.24], [9.653, 7.59, 10.153], [3.594, 10.123, 8.486], [2.75, 7.057, 6.226], [6.325, 4.475, 10.162], [6.274, 7.225, 10.011], [6.697, 10.414, 12.23], [6.418, 1.572, 5.486], [9.166, 7.465, 5.632], [8.779, 1.582, 12.291], [3.431, 10.082, 6.88], [10.021, 4.987, 6.121], [7.791, 7.989, 6.346], [2.642, 0.963, 6.516], [6.151, 4.342, 5.512], [6.517, 0.387, 7.83], [5.022, 7.666, 10.983], [3.358, 1.482, 13.447], [3.029, 9.797, 10.026], [5.481, 3.301, 10.841], [9.66, 3.036, 8.041], [7.112, 5.862, 10.249], [9.029, 7.041, 8.793], [10.364, 6.546, 6.262], [6.956, 3.012, 6.056], [6.589, 1.735, 8.716], [8.534, 3.008, 5.659], [9.867, 3.431, 6.467], [0.45, 5.869, 17.281], [6.815, 9.761, 13.76], [7.341, 9.453, 5.793], [6.031, 7.341, 23.508], [8.423, 9.09, 21.5], [3.223, 0.34, 23.455], [2.066, 2.206, 19.532], [5.702, 2.091, 21.697], [9.84, 0.337, 21.986], [6.03, 0.341, 23.508], [3.174, 9.091, 21.498], [7.708, 5.125, 19.309], [0.663, 3.894, 15.878], [7.288, 1.853, 17.902], [9.218, 0.536, 18.166], [9.502, 5.152, 16.025], [7.175, 9.09, 23.085], [0.259, 9.774, 17.596], [7.432, 2.03, 15.85], [4.589, 7.34, 21.981], [4.99, 7.631, 19.782], [0.907, 9.092, 19.422], [7.763, 9.751, 18.403], [5.42, 0.158, 19.83], [5.702, 5.59, 21.696], [3.173, 2.092, 21.499], [0.781, 0.337, 23.511], [3.173, 5.594, 21.499], [3.915, 2.152, 18.657], [8.471, 3.841, 23.46], [5.04, 4.909, 15.764], [1.927, 5.588, 23.086], [6.03, 3.842, 23.51], [0.452, 9.089, 21.698], [2.492, 8.156, 18.666], [7.176, 5.59, 23.086], [1.926, 2.088, 23.086], [5.491, 5.422, 17.573], [7.176, 2.089, 23.086], [0.781, 3.838, 23.514], [3.222, 3.84, 23.454], [8.406, 3.57, 15.059], [2.158, 0.183, 19.64], [8.423, 2.091, 21.502], [4.036, 6.768, 18.121], [9.182, 6.33, 14.458], [3.223, 7.341, 23.457], [9.839, 7.338, 21.986], [4.59, 3.841, 21.982], [0.593, 2.139, 18.187], [6.215, 3.858, 19.888], [2.598, 5.274, 18.349], [0.756, 5.475, 19.351], [0.451, 5.588, 21.699], [5.446, 9.253, 14.39], [5.594, 2.884, 15.481], [4.899, 8.382, 17.213], [0.45, 2.089, 21.701], [3.618, 1.83, 15.381], [0.016, 7.317, 19.907], [9.973, 0.158, 19.935], [0.783, 7.338, 23.511], [1.928, 9.087, 23.085], [9.839, 3.838, 21.987], [8.162, 4.963, 17.401], [8.472, 7.341, 23.46], [8.472, 0.339, 23.458], [4.541, 0.43, 16.442], [5.811, 2.075, 19.226], [4.59, 0.342, 21.983], [6.8, 8.742, 19.771], [5.701, 9.091, 21.695], [1.674, 1.118, 15.8], [8.423, 5.592, 21.501], [3.233, 3.687, 15.986], [10.34, 9.113, 14.973], [6.338, 5.604, 14.345], [9.702, 9.858, 11.223], [1.086, 9.795, 15.907], [9.399, 1.468, 16.338], [4.393, 9.224, 15.739], [9.56, 4.386, 19.687], [7.646, 5.938, 11.83], [0.485, 2.245, 16.433], [7.624, 7.067, 19.433], [9.694, 7.968, 13.904], [3.82, 9.983, 18.394], [1.549, 3.899, 20.276], [2.065, 5.005, 16.613], [7.373, 0.474, 14.674], [1.911, 2.904, 11.72], [3.419, 6.15, 16.067], [10.238, 4.138, 12.717], [6.865, 6.884, 13.26], [8.206, 4.119, 13.03]]}, "structure_after_r2SCAN": {"cell_angstrom": [10.5, 10.5, 29.0], "elements": "Si Si O O Si O Si O O O O O Si O O O Si O O O O Si O O Si O O O O O Si O O O O O O Si O O Si O O O Si O O O O O O Si O Si O O O Si O Si Si O Si Si Si Si Si O Si O Si O O O O Hf O Hf O O Hf O O Hf Hf Hf O Hf Hf O Hf O O O O O O O O Hf Hf O O O Hf Hf O Hf O O O O O Hf O O Hf Hf O O O Hf O O O O O Hf O O O Hf Hf O O O O Hf Hf Hf O O O O O O O Al O Al O O Al O Al Eu O Al O O O O Al Eu", "tags": "11101100101010010100111100111001100011101110011100100000011110100000011022212222111112112111122221212221221222112112221111211121112221221121212111111111111111111111", "positions_angstrom": [[0.222, 8.463, 11.045], [0.912, 4.091, 11.683], [1.646, 8.912, 10.265], [8.092, 8.083, 7.954], [0.197, 2.76, 9.256], [8.022, 8.192, 13.576], [3.524, 4.917, 7.979], [3.116, 3.634, 7.035], [2.928, 0.602, 10.883], [4.098, 6.416, 5.487], [1.958, 5.32, 11.759], [0.769, 2.7, 6.058], [2.411, 1.398, 12.188], [2.774, 8.664, 6.457], [2.64, 6.227, 7.62], [7.577, 1.288, 9.948], [5.498, 5.743, 6.12], [0.234, 4.083, 10.183], [1.29, 6.825, 5.532], [4.812, 10.078, 6.051], [4.394, 9.01, 10.62], [3.327, 5.087, 10.959], [0.336, 7.734, 12.449], [5.262, 2.206, 9.618], [6.309, 0.128, 6.246], [5.06, 5.32, 7.626], [5.556, 7.374, 12.47], [3.839, 6.558, 10.708], [3.239, 4.444, 9.476], [6.863, 2.955, 7.689], [2.055, 2.389, 7.014], [4.383, 4.037, 11.682], [2.878, 8.681, 15.308], [10.346, 6.828, 7.873], [1.585, 2.335, 8.572], [8.13, 5.674, 8.967], [0.94, 0.82, 12.648], [7.386, 1.116, 11.546], [6.406, 2.377, 12.014], [6.619, 6.899, 6.063], [10.179, 0.812, 11.639], [10.374, 1.512, 10.21], [9.671, 7.606, 10.136], [3.594, 10.123, 8.486], [2.75, 7.057, 6.226], [6.55, 4.308, 10.328], [6.24, 7.075, 10.016], [6.932, 10.224, 12.182], [6.418, 1.572, 5.486], [9.166, 7.465, 5.632], [8.818, 1.572, 12.233], [3.431, 10.082, 6.88], [10.021, 4.987, 6.121], [7.791, 7.989, 6.346], [2.642, 0.963, 6.516], [6.151, 4.342, 5.512], [6.517, 0.387, 7.83], [5.025, 7.588, 10.994], [3.537, 1.41, 13.333], [3.073, 9.746, 10.022], [5.51, 3.21, 10.878], [9.66, 3.036, 8.041], [7.183, 5.785, 10.285], [9.029, 7.041, 8.793], [10.364, 6.546, 6.262], [6.956, 3.012, 6.056], [6.589, 1.735, 8.716], [8.534, 3.008, 5.659], [9.867, 3.431, 6.467], [0.948, 5.473, 17.268], [7.101, 9.595, 13.709], [7.341, 9.453, 5.793], [6.72, 6.992, 23.389], [9.113, 8.741, 21.382], [3.913, -0.009, 23.336], [2.631, 1.827, 19.457], [6.391, 1.742, 21.578], [10.53, -0.012, 21.867], [6.72, -0.008, 23.389], [3.863, 8.742, 21.38], [8.377, 4.752, 19.348], [1.093, 3.61, 15.716], [7.741, 1.453, 17.802], [9.755, 0.144, 18.017], [9.948, 4.871, 15.969], [7.864, 8.741, 22.966], [0.791, 9.429, 17.454], [7.901, 1.78, 15.797], [5.278, 6.992, 21.862], [5.616, 7.43, 19.519], [1.445, 8.737, 19.261], [8.329, 9.336, 18.221], [6.12, -0.164, 19.798], [6.391, 5.241, 21.577], [3.862, 1.742, 21.38], [1.471, -0.012, 23.392], [3.862, 5.245, 21.38], [4.499, 1.772, 18.631], [9.161, 3.492, 23.341], [5.386, 4.515, 15.614], [2.616, 5.238, 22.967], [6.72, 3.492, 23.391], [1.141, 8.74, 21.579], [3.011, 7.759, 18.578], [7.865, 5.241, 22.968], [2.616, 1.739, 22.967], [5.939, 5.048, 17.355], [7.865, 1.74, 22.968], [1.47, 3.489, 23.395], [3.911, 3.491, 23.335], [8.725, 3.401, 15.043], [2.689, -0.202, 19.564], [9.112, 1.742, 21.383], [4.546, 6.4, 17.931], [9.581, 6.244, 14.654], [3.912, 6.992, 23.338], [10.528, 6.989, 21.868], [5.279, 3.492, 21.863], [1.249, 1.848, 18.05], [6.82, 3.534, 19.802], [3.148, 4.921, 18.231], [1.381, 5.106, 19.293], [1.14, 5.239, 21.58], [5.686, 9.172, 14.267], [6.002, 2.51, 15.364], [5.166, 7.957, 16.87], [1.14, 1.74, 21.582], [4.002, 1.489, 15.261], [0.58, 6.962, 19.81], [10.508, -0.181, 19.798], [1.472, 6.989, 23.392], [2.617, 8.738, 22.966], [10.528, 3.489, 21.868], [8.728, 4.597, 17.458], [9.161, 6.992, 23.342], [9.162, -0.01, 23.34], [4.686, 0.006, 16.364], [6.374, 1.75, 19.174], [5.28, -0.007, 21.864], [7.486, 8.398, 19.691], [6.39, 8.742, 21.576], [2.071, 0.789, 15.639], [9.112, 5.243, 21.382], [3.634, 3.276, 15.972], [10.438, 9.146, 14.882], [6.622, 5.352, 14.183], [9.797, 9.802, 11.31], [1.43, 9.528, 15.664], [9.858, 1.277, 16.311], [4.555, 8.885, 15.517], [10.229, 3.967, 19.664], [7.826, 5.915, 11.802], [0.979, 1.971, 16.319], [8.219, 6.691, 19.401], [9.909, 7.823, 13.939], [4.47, 9.551, 18.42], [2.231, 3.55, 20.196], [2.484, 4.634, 16.523], [7.768, 0.243, 14.62], [1.987, 2.868, 11.688], [3.808, 5.742, 15.909], [10.301, 4.041, 12.789], [6.99, 6.75, 13.16], [8.196, 3.91, 12.984]]}, "run_times": ["melt and quench of 2 cells with the learned potential PET-MAD, 64 runs (164 atoms): 3,118 to 6,490 s each on 4 vCPUs (AMD EPYC).", "r²SCAN relaxation in VASP, 128 runs (164 atoms): 824 to 10,440 s each on 16 vCPUs (AMD EPYC, Intel Xeon).", "HSE06 single point in VASP, 4 runs (164 atoms): 1,146 to 2,116 s each on 16 vCPUs (AMD EPYC)."]}